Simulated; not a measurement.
{"formula": "Mn2NiPd9", "space_group": "P4/mmm", "property": "electric field gradients and quadrupole couplings", "method": {"name": "r²SCAN", "program": "our DFT code", "known_error": "In our tests on 74 crystals, none a known magnet or with a U, 83 quadrupole couplings lay typically 10% from the measured ones, but small ones can be far off, and in four salts with nearly degenerate d orbitals Fe's Mössbauer splittings were mostly 1.6 to 3 times too large."}, "notes": ["The gradients are for atoms at rest. Vzz is the tensor's principal value of largest size. A coupling is the size of eQVzz/h, for the isotope's tabulated quadrupole moment Q (Stone, IAEA, INDC(NDS)-0833, 2021). A site's number counts its element's sites in the structure's order.", "The gradient at Ni is less sure than the known error says. In our repeats of gradients over 0.3 × 10²¹ V/m² that passed our other checks, our DFT code's and VASP's sizes differed by over a quarter at 17 of 48 sites of Ni and 12 of 44 of Ir, against 4% of all others.", "The gradients are those of the magnetic state, whose order, uneven filling of the orbitals or slight distortion can give a site a gradient or an asymmetry that the structure's symmetry forbids. Where it makes a site's atoms differ, the largest is given. An NQR line leaves out the hyperfine field of that order, which would split it.", "The remaining notes are on the crystal's structure and ground state.", "A non-collinear magnetic order, of which none was calculated, may be lower.", "r²SCAN can give a metal moments that are too large, or that the real one lacks, and can choose the wrong order."], "caution": "Some of these results are doubtful; see the notes after them.", "values": {"sites": {"Mn": {"Vzz_1e21_V_per_m2": -0.09, "asymmetry": 0.0, "Vzz_axis": "along c", "isotope": "55Mn", "quadrupole_coupling_size_MHz": 0.685, "highest_NQR_line_MHz": 0.206}, "Ni": {"Vzz_1e21_V_per_m2": 4.14, "asymmetry": 0.0, "isotope": "61Ni", "quadrupole_coupling_size_MHz": 16.2, "highest_NQR_line_MHz": 8.1}, "Pd1": {"Vzz_1e21_V_per_m2": null}, "Pd2": {"Vzz_1e21_V_per_m2": -2.72, "asymmetry": 0.02, "isotope": "105Pd", "quadrupole_coupling_size_MHz": 43.4, "highest_NQR_line_MHz": 13.0}, "Pd3": {"Vzz_1e21_V_per_m2": -2.88, "asymmetry": 0.0, "isotope": "105Pd", "quadrupole_coupling_size_MHz": 46.0, "highest_NQR_line_MHz": 13.8}, "Pd4": {"Vzz_1e21_V_per_m2": -1.54, "asymmetry": 0.02, "isotope": "105Pd", "quadrupole_coupling_size_MHz": 24.6, "highest_NQR_line_MHz": 7.37}}}, "structure": {"cell": {"a": 3.877, "c": 11.634}, "sites": [["Mn", "2g", 0, 0, 0.3317], ["Ni", "1a", 0, 0, 0], ["Pd", "1c", 0.5, 0.5, 0], ["Pd", "2e", 0, 0.5, 0.5], ["Pd", "2h", 0.5, 0.5, 0.3309], ["Pd", "4i", 0, 0.5, 0.1616]], "relaxed_in": "r²SCAN", "starting_structure": "a calculated one from the Alexandria database"}, "ground_state": {"method": "r²SCAN", "program": "our DFT code", "energy_above_hull_meV_per_atom": 26, "magnetic_order": "ferromagnetic"}, "notes_on_the_results": {"notes": ["In 10²¹ V/m², Vzz comes out as −0.53 (asymmetry 0.00) at Pd1. That isn't given as a value, since it changes much with the k-points.", "At Mn, a coarser mesh of k-points changes the gradient by 13%.", "By Löwdin's projections, Mn's d orbitals hold 5.43 electrons, and dxy + dx²−y² − (dxz + dyz)/2 − dz² is 0.00, with z along the axis of Vzz. These counts move charge from anions to cations, so they compare only between sites with like neighbours, and to about 0.03 electron. A positive imbalance makes Vzz more positive, but uneven p orbitals, which aren't counted, often outweigh it.", "The gradient at Pd2, Pd3 and Pd4 is what is left of large parts that cancel. In our repeats of gradients over 0.3 × 10²¹ V/m² that passed our other checks, our DFT code's and VASP's sizes differed by over a quarter at 3 of 36 sites of Pd and 12 of 55 of Pt.", "At Ni, Pd2, Pd3 and Pd4, a coarser mesh of k-points may change the gradient by up to a quarter, or by 0.04 × 10²¹ V/m² where it is small."]}, "run_times": {"this_property": ["Our DFT code, r²SCAN single point with electric field gradients, 2 runs (12 atoms, spin-polarised): 32 s (486 k-points) and 59 s (1,024 k-points) on 16 vCPUs (AMD EPYC).", "Our DFT code, r²SCAN single point (12 atoms, 648 k-points, spin-polarised): 45 s on 16 vCPUs (AMD EPYC).", "Together these used 36 vCPU-minutes."]}}